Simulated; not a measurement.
{"formula": "V2Mn3Ga3", "space_group": "Immm", "property": "Bader charges", "method": {"name": "r²SCAN, with Bader's analysis of the density", "program": "our DFT code", "known_error": "In our tests on over 100 crystals, our DFT code's and VASP's mean charges of an element differed by 0.01 e in the median, and by about 0.3 e at most, in perchlorates, where our DFT code's match a calculation with all the electrons."}, "notes": ["Sites are numbered by element in the order of the structure's list, and are given only where an element's atoms differ by 0.05 e or more.", "A Bader charge is not an oxidation state: in a salt it's usually smaller, and in an alloy it also counts how the atoms share the space.", "Our own script averages the atoms' charges, and gives any maximum of the density on a bond between two like atoms of a non-metal or metalloid to those atoms.", "Electrons between the atoms, as in an electride, count as an atom's unless the density has a maximum there.", "The remaining notes are on the crystal's structure and ground state.", "r²SCAN can give a metal moments that are too large, or that the real one lacks, and can choose the wrong order.", "r²SCAN's large moments on Mn made several metals' volumes over 5% too large in our tests."], "caution": "The crystal's structure or ground state is in some doubt; see the notes after the results.", "structure": {"cell": {"a": 3.269, "b": 4.175, "c": 16.523}, "sites": [["V", "4i", 0, 0, 0.2556], ["Mn", "2a", 0, 0, 0], ["Mn", "4j", 0.5, 0, 0.3757], ["Ga", "2c", 0.5, 0.5, 0], ["Ga", "4j", 0.5, 0, 0.1312]], "relaxed_in": "r²SCAN", "starting_structure": "a calculated one from the Alexandria database"}, "values": {"mean_charges_e": {"V": 0.52, "Mn": 0.15, "Ga": -0.5}, "charges_of_unlike_sites_e": {"Mn1": 0.35, "Mn2": 0.06, "Ga1": -0.43, "Ga2": -0.54}, "mean_basin_volumes_Å3": {"V": 12.1, "Mn": 13.3, "Ga": 16.2}}, "ground_state": {"method": "r²SCAN", "program": "our DFT code", "energy_above_hull_meV_per_atom": 32, "magnetic_order": "ferrimagnetic", "kind_of_order_is_decided_in_this_method": false}, "notes_on_the_results": {"notes": ["The remaining notes are on the crystal's structure and ground state.", "The magnetic order is undecided, since the lowest states are too close to rank with confidence.", "In its magnetic order, a distortion shifts atoms by up to 0.03 Å, which is averaged out in the structure that is given."]}, "run_times": {"this_property": ["Our DFT code, r²SCAN single point with Bader charges (8 atoms, 960 k-points, spin-polarised): 59 s on 16 vCPUs (AMD EPYC)."]}}